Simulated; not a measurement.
{"formula": "Ag2CdGeS4", "space_group": "Pmn2_1", "property": "point defect", "of": {"defect": "Cr on Ge's site"}, "method": {"name": "HSE06 supercell at one k-point, with the atoms held where r²SCAN left them after a search in PBEsol, and corrected for its size", "program": "VASP 6.6.1, with our DFT code for the band gap and the permittivities, and pydefect 0.10.1 for the correction", "known_error": "Twelve levels of V to Ni in five semiconductors, none an oxide or halide, lay 0.2 eV too near the valence band on average and up to 0.75."}, "notes": ["Charges from +2 to −2 were calculated, in a supercell of 48 atoms whose images lie 9.7 Å apart. There, at one mean-value k-point, away from Γ, VASP relaxed 26 defect structures with PBEsol, and then, with r²SCAN, the best at each charge that the defect held. A relaxation stops, often at its first step in the second functional, once it is predicted to gain under 4 meV more in the first or 8 meV in the second, and that gain is counted. One that runs out of steps may have up to 50 meV left. The size correction (after Kumagai and Oba) uses a static permittivity of 8.6 to 9.6 by axis.", "Where Cr has a partly filled d or f shell, its levels are less sure, since its structures and spins are r²SCAN's, and a hybrid too can misplace such a shell.", "Only the nearest neighbours are listed, so longer bonds may be left out.", "The remaining notes are on the crystal's structure and ground state.", "r²SCAN puts Cu's and Ag's filled d levels too high, so such a compound's gap is typically 0.6 to 1.1 eV too narrow, and can close."], "caution": "Some of these results are doubtful; see the notes after them.", "values": {"host_band_gap_eV": 1.76, "stable_charges": [0, -1], "transition_levels": [{"charges": "0/-1", "above_valence_band_eV": 1.13, "below_conduction_band_eV": 0.63}]}, "structure": {"cell": {"a": 7.79, "b": 7.096, "c": 6.656}, "sites": [["Ag", "4b", 0.242, 0.1725, 0], ["Cd", "2a", 0, 0.3583, 0.4812], ["Ge", "2a", 0, 0.6734, 0.9847], ["S", "2a", 0, 0.3809, 0.8657], ["S", "2a", 0, 0.68, 0.319], ["S", "4b", 0.2317, 0.8308, 0.8778]], "relaxed_in": "r²SCAN", "starting_structure": "a calculated one from the Materials Project"}, "ground_state": {"method": "r²SCAN", "program": "our DFT code", "energy_above_hull_meV_per_atom": 0, "magnetic_order": "none"}, "notes_on_the_results": {"notes": ["VASP then ran HSE06 on four of the defect's structures and on the perfect cell, with the atoms held. Those are the states that were stable in r²SCAN or might become so, and the hybrid hasn't tested any other charge. The valence-band top is the perfect cell's highest level, moved by r²SCAN's step from its k-point to the true top, and the gap of 1.8 eV is HSE06's by our DFT code.", "As the Fermi level rises through the gap, the defect's charge goes from 0 to −1. (0/−1) lies 1.13 eV above the valence-band top and 0.63 eV below the conduction-band bottom. No positive state was found to be stable in the gap (though the crossing (+1/0) lies only 0.09 eV inside the valence band).", "Counting from the valence-band top, the study from r²SCAN's energies, in the same gap, has (+1/0) at 0.37 eV; (0/−1) at 1.47 eV.", "At a charge of 0, with two unpaired electrons and 85% of the atoms' spin on one Cr, it has 4 S at 2.21 Å, where Ge had 4 S at 2.23 Å. At a charge of −1, with three unpaired electrons and 92% of the atoms' spin on one Cr, it has 4 S at 2.27 to 2.30 Å, where Ge had 4 S at 2.23 Å.", "Another form of this crystal is 3 meV per atom lower, so this one may be unstable to a distortion that this supercell can't hold."]}, "run_times": {"this_property": ["Our DFT code, r²SCAN single point (16 atoms, 36 k-points): 12 s on 4 vCPUs (AMD EPYC).", "Our DFT code, HSE06 single point (16 atoms, 54 k-points): 1.9 min on 16 vCPUs (AMD EPYC).", "Our DFT code, r²SCAN single point with band energies (16 atoms, 54 k-points, bands at 4 k-points): 22 s on 4 vCPUs (AMD EPYC).", "Our DFT code, r²SCAN DFPT Γ-point phonons, permittivity and Born charges with their ground state (16 atoms, 72 k-points, 294-point k-mesh for the density and further k-points of its own for the field's response): 6.5 min on 16 vCPUs (Intel Xeon).", "pydefect, finite-size charge corrections, 26 runs: 2 to 3 s each on 4 vCPUs, summing to 57 s.", "Its runs, timed or not, include those on the perfect crystal, and the semilocal search for the defect's structures."]}}